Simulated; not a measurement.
{"material": "amorphous Si₉₂Al₈ oxynitride with 30% N", "family": "silicate glasses and oxynitrides", "design": {"base": "Si", "second": "Al", "second_percent": 8, "third": null, "third_percent": 0, "fourth": null, "fourth_percent": 0, "nitrogen": 30}, "nominal_atomic_percent": {"Al": 2.96, "N": 18.91, "O": 44.12, "Si": 34.02}, "method": "One cell of this glass, which learned potentials quenched from the melt and DFT then relaxed. One cell's values scatter about the glass's. Springs kept the hot anions from pairing. So fast a quench leaves more disorder than a real glass has, and the composition may really crystallise or unmix. VASP then calculated the cells in r²SCAN+rVV10 at one k-point, without spin. A cell counts as relaxed if no force is over 0.15 eV/Å. A learned potential proposes how the ions follow a strain or a field, and directions in which it slides are pinned. That can leave one cell's modulus a fifth too high. The moduli are Voigt's averages, an upper bound. Neighbours are counted within 1.32 times the cation's usual distance to its three nearest anions, and their means are over the cations. The mean bond length averages each kind of bond's median. The formation energy is from the elements' crystals and molecules, whose runs had their own cutoff and k-meshes, with no correction. The electrons' responses are plain r²SCAN's. The spectrum is of independent electrons on a finer mesh, with the empty bands raised by HSE06's shift. Tauc's line is fitted where α is 30,000 to 200,000 per cm, and no gap is given where it ends well below the cells' lowest transitions. The index is at 633 nm, from ε∞ in a finite field, with that spectrum's dispersion.", "check_against_measurements": {"summary": "Against measurements on dense films and bulk glasses of oxides and oxynitrides, this method's mean error, and its root-mean-square error in a change, were: density 1% low and 5% (45 cases); Young's modulus 18% low and 21% (29 cases); index 1% high and 3% (34 cases); dielectric constant κ 3% low and 37% (76 cases); Tauc gap 13% low and 23% (31 cases, and 1 with no value). Over amorphous materials of all sorts, they were 1% high and 2% for 50 bond lengths, and 1% high and 13% for 53 coordination numbers. No formation energy or thermal conductivity was compared.", "properties": {"density": {"bar": "met", "least_change_taken_as_resolved": "12%"}, "Young's modulus": {"bar": "missed, with an error in a change of 21% (23% among films), against a bar of 11% and 64% for predicting no change", "least_change_taken_as_resolved": "26%"}, "refractive index": {"bar": "missed, with an error in a change of 4.1% among films, against a bar of 3.5% and 19% for predicting no change", "least_change_taken_as_resolved": "7%"}, "dielectric constant κ": {"bar": "missed, with an error in a change of 37% (45% among films), against a bar of 15% and 90% for predicting no change", "least_change_taken_as_resolved": "57%"}, "Tauc gap": {"bar": "missed, with an error in a change of 23%, against a bar of 9% and 39% for predicting no change", "least_change_taken_as_resolved": "26%"}, "mean bond length": {"bar": "missed, with an error in a change of 2.7% among films, against a bar of 2% and 22% for predicting no change", "least_change_taken_as_resolved": "4%"}, "mean coordination number": {"bar": "missed, with an error in a change of 13% (15% among films), against a bar of 10% and 69% for predicting no change", "least_change_taken_as_resolved": "17%"}}}, "atoms_in_the_cell": {"Al": 3, "N": 19, "O": 44, "Si": 34}, "density_g_per_cm3": 2.563, "youngs_modulus_gpa": 121.814, "mean_coordination": 3.973, "mean_bond_length_angstrom": 1.678, "formation_energy_ev_per_atom": -2.299, "bulk_modulus_gpa": 72.298, "shear_modulus_gpa": 49.957, "failures": [], "structure_from_the_learned_potential": {"cubic_cell_side_angstrom": 10.934, "positions_angstrom": {"Al": [[9.227, 4.241, 6.542], [7.941, 1.789, 8.567], [5.736, 1.713, 3.985]], "N": [[7.287, 0.551, 9.787], [4.593, 7.845, 0.279], [2.145, 6.418, 0.664], [8.352, 8.169, 5.374], [1.925, 4.375, 9.556], [2.832, 0.232, 1.663], [2.24, 10.532, 7.688], [8.184, 4.553, 0.873], [2.554, 10.563, 4.539], [4.692, 7.072, 8.84], [2.75, 8.585, 2.575], [4.808, 10.106, 8.988], [10.891, 9.014, 8.55], [4.181, 6.654, 2.886], [9.844, 1.524, 2.924], [7.339, 9.322, 7.834], [6.484, 5.568, 9.766], [5.129, 0.016, 3.419], [5.324, 2.608, 5.531]], "O": [[2.244, 7.182, 4.915], [9.498, 10.492, 0.883], [7.931, 3.401, 9.175], [2.904, 1.038, 9.957], [9.284, 5.558, 5.459], [9.121, 10.886, 5.663], [4.27, 5.114, 0.06], [7.459, 1.56, 4.113], [0.754, 1.679, 0.827], [5.252, 0.527, 0.641], [7.527, 3.839, 6.477], [6.612, 1.024, 7.491], [6.276, 2.863, 0.078], [10.606, 7.361, 4.227], [1.643, 2.451, 3.195], [4.841, 10.905, 6.036], [9.455, 1.523, 7.757], [9.608, 2.606, 5.418], [3.623, 4.262, 3.66], [9.066, 7.144, 7.874], [10.662, 3.793, 1.939], [8.344, 3.884, 3.479], [10.373, 6.031, 0.93], [0.123, 8.305, 0.457], [0.575, 0.898, 6.031], [0.995, 10.491, 10.567], [0.514, 6.915, 6.836], [8.53, 10.017, 3.24], [4.437, 8.63, 4.816], [5.7, 5.236, 4.887], [0.667, 9.235, 5.697], [6.084, 4.822, 2.423], [2.628, 3.659, 1.193], [6.762, 6.729, 7.046], [7.563, 1.073, 1.546], [0.568, 10.129, 2.345], [0.196, 6.409, 9.424], [10.282, 3.961, 10.224], [4.417, 2.212, 2.586], [8.26, 6.383, 3.127], [2.605, 8.772, 9.628], [10.556, 4.321, 7.686], [4.123, 1.637, 7.84], [5.249, 4.689, 7.398]], "Si": [[7.182, 4.115, 10.407], [2.667, 4.824, 0.008], [8.781, 2.437, 3.955], [0.374, 4.548, 9.091], [8.842, 0.326, 2.159], [9.962, 1.206, 6.306], [8.663, 9.673, 4.783], [4.235, 8.547, 9.579], [3.02, 3.177, 2.662], [5.088, 6.368, 10.393], [4.276, 10.243, 4.689], [7.835, 7.952, 7.14], [6.526, 10.469, 8.617], [4.438, 0.607, 2.0], [10.615, 7.463, 8.147], [0.001, 9.816, 0.832], [0.582, 6.812, 0.144], [5.231, 1.414, 6.691], [4.912, 5.257, 3.472], [2.121, 10.124, 2.859], [1.4, 9.594, 8.902], [5.993, 4.117, 6.062], [9.082, 6.779, 4.497], [3.553, 0.339, 8.605], [7.703, 4.972, 2.462], [0.772, 7.624, 5.416], [3.401, 7.388, 1.463], [5.843, 6.006, 8.151], [3.404, 7.737, 3.933], [1.973, 0.771, 0.281], [9.871, 4.524, 0.724], [0.295, 2.332, 2.249], [6.633, 1.271, 0.203], [1.573, 10.549, 6.028]]}}, "structure_relaxed_by_dft": {"cubic_cell_side_angstrom": 10.913, "positions_angstrom": {"Al": [[9.212, 4.231, 6.53], [7.944, 1.781, 8.559], [5.72, 1.7, 3.976]], "N": [[7.279, 0.539, 9.765], [4.583, 7.834, 0.27], [2.146, 6.397, 0.663], [8.336, 8.144, 5.363], [1.934, 4.358, 9.524], [2.82, 0.233, 1.657], [2.23, 10.528, 7.685], [8.167, 4.538, 0.867], [2.56, 10.54, 4.535], [4.696, 7.076, 8.806], [2.761, 8.577, 2.575], [4.801, 10.095, 8.962], [10.859, 9.0, 8.557], [4.184, 6.645, 2.879], [9.82, 1.513, 2.93], [7.309, 9.307, 7.777], [6.469, 5.557, 9.738], [5.128, 10.913, 3.405], [5.303, 2.612, 5.514]], "O": [[2.239, 7.158, 4.908], [9.466, 10.475, 0.873], [7.929, 3.392, 9.158], [2.894, 1.057, 9.941], [9.263, 5.536, 5.438], [9.108, 10.875, 5.647], [4.273, 5.115, 0.066], [7.438, 1.538, 4.124], [0.733, 1.684, 0.827], [5.244, 0.516, 0.629], [7.513, 3.827, 6.471], [6.617, 1.03, 7.476], [6.249, 2.858, 0.064], [10.588, 7.338, 4.206], [1.643, 2.442, 3.193], [4.852, 10.892, 6.021], [9.457, 1.506, 7.761], [9.588, 2.608, 5.42], [3.611, 4.255, 3.65], [9.042, 7.123, 7.873], [10.64, 3.799, 1.959], [8.308, 3.865, 3.48], [10.346, 6.03, 0.939], [0.146, 8.297, 0.456], [0.583, 0.907, 6.006], [0.984, 10.485, 10.54], [0.504, 6.901, 6.826], [8.487, 10.0, 3.233], [4.434, 8.601, 4.831], [5.687, 5.231, 4.876], [0.666, 9.218, 5.687], [6.062, 4.796, 2.406], [2.639, 3.633, 1.177], [6.759, 6.696, 7.012], [7.543, 1.093, 1.543], [0.559, 10.12, 2.342], [0.189, 6.389, 9.412], [10.282, 3.947, 10.22], [4.42, 2.2, 2.579], [8.23, 6.368, 3.11], [2.6, 8.768, 9.621], [10.534, 4.306, 7.675], [4.134, 1.65, 7.834], [5.231, 4.674, 7.388]], "Si": [[7.169, 4.108, 10.384], [2.67, 4.807, 10.91], [8.756, 2.423, 3.961], [0.379, 4.544, 9.074], [8.814, 0.324, 2.157], [9.953, 1.203, 6.301], [8.614, 9.664, 4.783], [4.229, 8.54, 9.556], [3.02, 3.162, 2.653], [5.082, 6.365, 10.363], [4.283, 10.213, 4.679], [7.825, 7.927, 7.114], [6.517, 10.452, 8.588], [4.433, 0.585, 1.989], [10.593, 7.454, 8.139], [10.906, 9.803, 0.83], [0.584, 6.8, 0.153], [5.234, 1.423, 6.678], [4.902, 5.245, 3.459], [2.111, 10.107, 2.863], [1.387, 9.59, 8.899], [5.98, 4.11, 6.048], [9.062, 6.759, 4.478], [3.545, 0.357, 8.594], [7.68, 4.951, 2.454], [0.767, 7.607, 5.404], [3.398, 7.373, 1.462], [5.835, 5.997, 8.124], [3.401, 7.715, 3.933], [1.96, 0.785, 0.285], [9.854, 4.52, 0.733], [0.285, 2.328, 2.257], [6.619, 1.266, 0.194], [1.58, 10.531, 6.018]]}}, "run_times": ["melt and quench on the learned potential PET-MAD-S 1.6 (with VASP's single points, to correct its pressure), 6 runs (100 to 103 atoms): 2,829 to 7,179 s each on 4 vCPUs (AMD EPYC, Intel Xeon).", "r²SCAN+rVV10 relaxation in VASP, 6 runs (100 to 103 atoms): 236 to 569 s each on 16 vCPUs (AMD EPYC, Intel Xeon).", "r²SCAN response to a field in VASP, 4 runs (100 atoms): 515 to 3,355 s each on 16 vCPUs (AMD EPYC, Intel Xeon).", "r²SCAN+rVV10 force constants in VASP, 4 runs (100 atoms): 388 to 927 s each on 16 vCPUs (AMD EPYC, Intel Xeon).", "r²SCAN+rVV10 elastic constants in VASP, 5 runs (100 to 103 atoms): 511 to 1,778 s each on 16 vCPUs (AMD EPYC, Intel Xeon).", "HSE06 levels in VASP, 4 runs (100 atoms): 108 to 155 s each on 16 vCPUs (AMD EPYC).", "r²SCAN optical spectrum in VASP, 4 runs (100 atoms): 356 to 507 s each on 16 vCPUs (AMD EPYC, Intel Xeon).", "r²SCAN response to a field in VASP (again, by damped steps, as the Born charges had missed their sum rule), 2 runs (100 atoms): 997 to 1,812 s each on 16 vCPUs (AMD EPYC, Intel Xeon).", "r²SCAN+rVV10 elastic constants in VASP, with no result: 1,084 s on 16 vCPUs (AMD EPYC)."]}